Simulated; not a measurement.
{"formula": "Mg2Zr4Ti", "space_group": "Cmmm", "property": "magnetic moments under pressure", "method": {"name": "r²SCAN, from cells of slightly less and more volume with the shape and atoms relaxed, at 0 K", "program": "dft", "known_error": "In our tests of r²SCAN on three strongly magnetic metals, the net moment's fall with pressure was within 12% of the measured one in two of them, but three times too small in YFe₂, and in 29 crystals whose d ln m/d ln V was 1 or more, another meta-GGA found no magnetic order in half, and typically differed by a factor of two in the rest."}, "caution": "Some of these results are doubtful; see the notes after them.", "values": {"log_moment_slope_with_log_volume": 7.28, "hydrostatic_bulk_modulus_GPa": 57.3}, "structure": {"cell": {"a": 3.12, "b": 33.15, "c": 3.1}, "sites": [["Mg", "4i", 0, 0.2081, 0], ["Zr", "4i", 0, 0.0643, 0], ["Zr", "4j", 0, 0.3667, 0.5], ["Ti", "2c", 0.5, 0, 0.5]], "relaxed_in": "r²SCAN", "starting_structure": "a calculated one from the Alexandria database"}, "ground_state": {"method": "r²SCAN", "program": "dft", "energy_above_hull_meV_per_atom": 95, "magnetic_order": "antiferromagnetic"}, "notes_on_the_results": {"notes": ["With 2% less and more volume (steps of 0.02 in ln V), and the shape and atoms relaxed, in the same magnetic order, the pressure changes by +1.17 and −1.12 GPa, which is a bulk modulus of 57.3 GPa. Each 1% of volume changes a by 0.41%, b by 0.18% and c by 0.41%.", "The integral of the spin density's size, which is 0.22 μB per atom, changes by −17.17% when squeezed and by +11.95% when stretched, so d ln m/d ln V is 7.28.", "Its elastic constants didn't settle whether the structure is mechanically stable, and these results are for it with its symmetry kept.", "The remaining notes are on the crystal's structure and ground state.", "DFT often gives a metal weak moments that the real one lacks, so this one's may not be real."]}, "run_times": {"this_property": ["r²SCAN relaxation in a fixed cell, 7 runs (14 atoms, 288 k-points, spin-polarised): from 69 s (1 step) to 3.0 min (3 steps) on 16 vCPUs (Intel Xeon), summing to 14 min."]}}